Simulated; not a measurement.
{"formula": "Mo3Cr5", "space_group": "Cmmm", "property": "relaxed structure and formation energy", "method": {"name": "r²SCAN", "program": "dft", "known_error": "On magnetic metals in our tests, it missed measured formation enthalpies by 0.08 eV per atom and volumes by 2% on average. Its competing phases and elements may have used any of our builds. Put on one zero, their energies agreed within 0.13 meV per atom in nine of ten, but about one magnetic run in fifty ended in another state."}, "notes": ["A learned potential took the relaxation's first steps, and DFT finished it. No distortion of lower symmetry was looked for, except any that an order of spins or orbitals brings, so the crystal may be unstable against one.", "The hull is built from a list of measured and predicted phases of these elements, in the same method. Most of those were relaxed by a learned potential and then loosely by DFT, which in a few left the potential's cell as it was.", "In our tests the cohesive energies of 22 transition metals missed by 0.4 eV per atom on average, and a compound carries its elements' errors in proportion.", "The states at the Fermi level are averaged over about 0.1 eV.", "A label such as Mo1 counts that element's sites, in the structure's order.", "The formation energy is relative to bcc Mo and antiferromagnetic bcc Cr.", "Our list of phases has no other structure of this formula, so none was compared.", "r²SCAN puts the magnetic metals Cr, Fe and Co too low in energy beside many of their compounds, so one that has been made can seem unstable, most of all where that element is among its competing phases. In our tests, the formation energies of CoSb, Co₂P, Zr₂Co, HfCo₂, FeGe, FeSi and Cr₃Si lay about 0.1 to 0.2 eV per atom above measured ones, but those of Pt's alloys with Cr or Fe (CrPt₃, FePt, FePt₃ and Fe₃Pt) lay about as far below.", "r²SCAN can give a metal moments that are too large, or that the real one lacks, and can choose the wrong order.", "r²SCAN's large moments on Cr made several metals' volumes over 5% too large in our tests."], "structure": {"cell": {"a": 3.069, "b": 4.316, "c": 17.213}, "sites": [["Mo", "2a", 0, 0, 0], ["Mo", "4l", 0, 0.5, 0.1319], ["Cr", "2d", 0, 0, 0.5], ["Cr", "4k", 0, 0, 0.2593], ["Cr", "4l", 0, 0.5, 0.3795]], "relaxed_in": "r²SCAN", "before_relaxation": {"source": "a calculated one from the Alexandria database", "space_group": "Cmmm", "cell": {"a": 3.024, "b": 4.277, "c": 16.496}, "sites": [["Mo", "2a", 0, 0, 0], ["Mo", "4l", 0, 0.5, 0.1414], ["Cr", "2d", 0, 0, 0.5], ["Cr", "4k", 0, 0, 0.27], ["Cr", "4l", 0, 0.5, 0.3846]]}}, "values": {"formation_energy_eV_per_atom": 0.064, "energy_above_hull_meV_per_atom": 64, "cohesive_energy_eV_per_atom": 4.23, "band_gap_eV": 0.0, "states_at_fermi_level_per_eV_per_atom": 0.2, "unenhanced_sommerfeld_coefficient_mJ_per_K2_per_mol_of_atoms": 0.48, "density_g_per_cm3": 7.98, "volume_Å3_per_atom": 14.25, "magnetic_order": "antiferromagnetic", "kind_of_order_is_decided_in_this_method": true, "net_moment_μB_per_formula_unit": 0.0, "dimensions_of_bonding": 3, "is_polar": false, "nearest_neighbours_Å": {"Cr–Cr": 2.58, "Mo–Mo": 2.65}, "neighbours": {"Mo1": "14 Mo at 2.65 to 3.13 Å", "Mo2": "10 Mo at 2.65 to 3.13 Å and 4 Cr (2 at 2.68 and 2 at 3.08 Å)", "Cr1": "14 Cr (8 at 2.58 to 2.65 and 6 at 2.99 to 3.07 Å)", "Cr2": "10 Cr (6 at 2.58 to 2.65 and 4 at 2.99 to 3.07 Å) and 4 Mo (2 at 2.68 and 2 at 3.08 Å)", "Cr3": "14 Cr (8 at 2.58 to 2.65 and 6 at 2.99 to 3.07 Å)"}, "lowest_mixture_of_other_formulas": [{"formula": "Cr", "share_of_atoms": 0.625}, {"formula": "Mo", "share_of_atoms": 0.375}], "energy_above_that_mixture_meV_per_atom": 64}, "notes_on_the_results": {"notes": ["Its electrons could fill whole bands, but these overlap the next by at least 1.32 eV."]}, "run_times": {"relaxation_and_ground_state": ["The learned potential PET-OMat, first guess at the structure, which DFT may not use (8 atoms): 7 s on 4 vCPUs (AMD EPYC).", "r²SCAN single point, 23 runs: from 13 s (8 atoms, 384 k-points, light settings) to 55 s (8 atoms, 392 k-points, spin-polarised, light settings) on 4 vCPUs (Intel Xeon), summing to 14 min.", "r²SCAN single point, 22 runs (16 atoms, spin-polarised): from 10 s (196 k-points, light settings) to 53 s (192 k-points, light settings) on 16 vCPUs, summing to 11 min.", "r²SCAN relaxation, 5 runs: from 13 s (8 atoms, 392 k-points, 7 steps) to 53 s (16 atoms, 196 k-points, spin-polarised, 7 steps) on 16 vCPUs (Intel Xeon), summing to 2.2 min.", "r²SCAN single point, 5 runs (8 atoms, spin-polarised): from 2.2 min (100 k-points) to 8.5 min (392 k-points, light settings) on 4 vCPUs (Intel Xeon), summing to 26 min.", "r²SCAN single point with band energies (16 atoms, 352 k-points, bands at 210 k-points, spin-polarised): 99 s on 16 vCPUs (Intel Xeon).", "Together these used 6.6 vCPU-hours."]}}